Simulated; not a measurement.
{"formula": "CdZnO2", "space_group": "Cmc2_1", "property": "electric field gradients and quadrupole couplings", "method": {"name": "r²SCAN", "program": "dft", "known_error": "In our tests on 74 crystals, 83 quadrupole couplings of various elements lay typically 10% from the measured ones, and within 25% four times in five, though small ones can be far off."}, "notes": ["The gradients are for atoms at rest. Vzz is the tensor's principal value of largest size. A coupling is the size of eQVzz/h, for the isotope's tabulated quadrupole moment Q (Stone, IAEA, INDC(NDS)-0833, 2021). A site's number counts its element's sites in the structure's order.", "The remaining notes are on the crystal's structure and ground state.", "The gap of an oxide of Zn, Cd, In or tetravalent Sn in r²SCAN is often half the real one."], "caution": "Some of these results are doubtful; see the notes after them.", "structure": {"cell": {"a": 3.14, "b": 12.606, "c": 5.212}, "sites": [["Cd", "4a", 0, 0.0574, 0], ["Zn", "4a", 0, 0.3102, 0.0105], ["O", "4a", 0, 0.1972, 0.7433], ["O", "4a", 0, 0.4431, 0.8145]], "relaxed_in": "r²SCAN", "starting_structure": "a calculated one from the Alexandria database"}, "values": {"sites": {"Cd": {"Vzz_1e21_V_per_m2": 5.12, "asymmetry": 0.35}, "Zn": {"Vzz_1e21_V_per_m2": -2.18, "asymmetry": 0.41, "Vzz_axis": "at 41° to its shortest bond (to O)", "isotope": "67Zn", "quadrupole_coupling_size_MHz": 6.44, "highest_NQR_line_MHz": 1.87}, "O1": {"Vzz_1e21_V_per_m2": 2.2, "asymmetry": 0.06, "isotope": "17O", "quadrupole_coupling_size_MHz": 1.36, "highest_NQR_line_MHz": 0.407}, "O2": {"Vzz_1e21_V_per_m2": 0.76, "asymmetry": 0.9, "isotope": "17O", "quadrupole_coupling_size_MHz": 0.469, "highest_NQR_line_MHz": 0.126}}}, "ground_state": {"method": "r²SCAN", "program": "dft", "energy_above_hull_meV_per_atom": 70, "magnetic_order": "none"}, "notes_on_the_results": {"notes": ["Where the asymmetry is near 1, Vzz's sign and axis say little.", "The remaining notes are on the crystal's structure and ground state.", "Another structure of this formula, one from Alexandria in space group Pna2_1, lies 29 meV per atom below the crystal."]}, "run_times": {"this_property": ["r²SCAN single point with electric field gradients (8 atoms, 360 k-points): 17 s on 4 vCPUs (AMD EPYC)."]}}